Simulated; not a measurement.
{"formula": "Na2In2GeS6", "space_group": "Cc", "property": "the band gap in LAK, TASK, mTASK or HLE17, semilocal stand-ins for a hybrid", "method": {"name": "a meta-GGA made for gaps, starting from the crystal as relaxed in r²SCAN+rVV10", "program": "VASP 6.6.1", "settings": {"functional": "mTASK"}, "in_general": "Each meta-GGA is self-consistent on the ground state's structure and magnetic order, without spin–orbit coupling. Against measured gaps, our mean signed errors for s–p semiconductors and for insulators over 4.5 eV were: TASK +0.1 and −0.5 eV, mTASK +0.4 and +0.5, LAK −0.2 and −2.4, HLE17 −0.3 and −1.7, and r²SCAN −0.6 and −2.5. All were low for oxides with empty d shells, and TASK averaged −0.7 in oxides and fluorides. VASP gives the levels, and our own scripts find the band edges. Any check in GPAW calls Libxc through a wrapper of our own for LAK and HLE17, and makes some of its PAW files afresh."}, "structure": {"cell": {"a": 12.164, "b": 7.771, "c": 12.294, "beta": 109.05}, "sites": [["Na", "4a", 0, 0.0754, 0], ["Na", "4a", 0.2203, 0.3023, 0.6684], ["In", "4a", 0.0396, 0.4184, 0.3131], ["In", "4a", 0.3543, 0.0649, 0.0073], ["Ge", "4a", 0.2927, 0.2241, 0.2538], ["S", "4a", 0.02, 0.2758, 0.4832], ["S", "4a", 0.2156, 0.0022, 0.8099], ["S", "4a", 0.2173, 0.2526, 0.0655], ["S", "4a", 0.251, 0.4558, 0.3399], ["S", "4a", 0.4169, 0.1965, 0.626], ["S", "4a", 0.4843, 0.2294, 0.3021]], "relaxed_in": "r²SCAN+rVV10", "starting_structure": "a measured one from the Crystallography Open Database"}, "values": {"band_gap_in_mTASK_in_eV": null, "excess_of_the_least_direct_gap_over_the_band_gap_in_mTASK_in_eV": null}, "notes_on_the_results": {"notes": ["Band gap in mTASK, by VASP, on the structure that r²SCAN+rVV10 gave: not settled, since the electrons did not reach self-consistency."]}, "run_times": {"this_calculation": ["VASP, mTASK ground state and band-edge search, with its SCF unconverged (22 atoms, 24 k-points): 92 min on 16 vCPUs (Intel Xeon)."]}}